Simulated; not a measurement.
{"formula": "GaAs", "space_group": "F-43m", "property": "point defect", "of": {"defect": "As on Ga's site"}, "method": {"name": "r²SCAN supercell at one k-point, searched from several starting structures in PBEsol, corrected for its size, and set against HSE06's band edges, with the energies of the states that are stable or nearly so from a larger supercell of 128 atoms", "program": "VASP 6.6.1, with our DFT code for the band edges and the permittivity, and pydefect 0.10.1 for the correction", "known_error": "This sort of defect wasn't checked systematically, but donors' levels deeper than 0.1 eV were 0.4 eV from measured ones on average, and anion vacancies' 0.6 eV; formation energies were 0.5 eV off for Schottky and Frenkel pairs, nearly all in halides, and a like calculation of neutral oxygen vacancies was 0.8 eV off; those tests had no larger supercell."}, "notes": ["Only the nearest neighbours are listed, so longer bonds may be left out."], "caution": "Some of these results are doubtful; see the notes after them.", "structure": {"cell": {"a": 5.666}, "sites": [["Ga", "4a", 0, 0, 0], ["As", "4c", 0.25, 0.25, 0.25]], "relaxed_in": "r²SCAN", "starting_structure": "a measured one from the Crystallography Open Database"}, "values": {"host_band_gap_eV": 1.35, "stable_charges": [2, 1, 0], "transition_levels": [{"charges": "+2/+1", "above_valence_band_eV": 0.3, "below_conduction_band_eV": 1.05}, {"charges": "+1/0", "above_valence_band_eV": 0.73, "below_conduction_band_eV": 0.62}], "formation_energy_with_fermi_level_at_valence_band_top_eV": {"+2": 0.53, "+1": 0.83, "0": 1.56, "-1": 3.21, "-2": 5.17}, "formation_energy_with_fermi_level_in_mid_gap_eV": 1.5, "growth_for_these_energies": {"favours_the_defect": "most", "chemical_potentials_from_elements_at_0_K_eV": {"As": 0.0, "Ga": -0.91}, "in_equilibrium_with": ["elemental As"]}, "opposite_growth": {"chemical_potentials_from_elements_at_0_K_eV": {"As": -0.91, "Ga": 0.0}, "in_equilibrium_with": ["elemental Ga"], "adds_to_formation_energy_eV": 1.82}, "unpaired_electrons": {"+2": 0, "+1": 1, "0": 0}, "capture_of_a_carrier": {"charge_before": 0, "captures": "hole", "zero_phonon_line_eV": 0.73, "relaxation_energy_eV": 0.18, "mean_phonon_energy_meV": 24, "huang_rhys_factor": 7.4, "classical_barrier_to_nonradiative_capture_eV": 0.43, "emission_peak_if_radiative_eV": 0.55, "emission_width_at_300_K_eV": 0.23}}, "ground_state": {"method": "r²SCAN", "program": "our DFT code", "energy_above_hull_meV_per_atom": 0, "magnetic_order": "none"}, "notes_on_the_results": {"notes": ["Charges from +2 to −4 were calculated, in a supercell of 54 atoms whose images lie 12.0 Å apart. There, at one mean-value k-point, away from Γ, VASP relaxed 26 defect structures with PBEsol, and then, with r²SCAN, the best at each charge that the defect held. A relaxation stops, often at its first step in the second functional, once it is predicted to gain under 4 meV more in the first or 8 meV in the second, and that gain is counted. One that runs out of steps may have up to 50 meV left. The size correction (after Kumagai and Oba) uses a static permittivity of 13.6.", "Aligned by the mean electrostatic potential, HSE06's valence-band top lies 0.16 eV below r²SCAN's, and its conduction-band bottom 0.25 eV above r²SCAN's, whose gap is 0.94 eV with the supercell's settings. Unless it is said below, a deep level stays put while those edges move, so its depth changes by that edge's shift.", "With r²SCAN, VASP also relaxed the states that are stable or nearly so in a larger supercell, of 128 atoms whose images lie 16.0 Å apart, and corrected them likewise. That changed their energies by −0.03 eV at +2, +0.01 eV at +1 and +0.02 eV at 0. The results include those changes, while the structures, the relaxation that follows a capture and any other state's energy are the first cell's. Counting from the valence-band top, the first cell alone gave (+2/+1) at 0.27 eV; (+1/0) at 0.72 eV.", "No negative state was found to be stable in the gap (though the crossing (0/−1) lies only 0.30 eV inside the conduction band).", "At a charge of +2, it has 4 As at 2.50 Å, where Ga had 4 As at 2.45 Å. At a charge of +1, with one unpaired electron and 78% of the atoms' spin on five As, it has 4 As at 2.51 to 2.55 Å, where Ga had 4 As at 2.45 Å. At a charge of 0, it has 4 As at 2.53 to 2.61 Å, where Ga had 4 As at 2.45 Å.", "At a charge of 0 the defect can capture a hole from the valence-band top, which frees 0.73 eV. The atoms then move, by 2.5 amu^½ Å in mass-weighted distance, and give 0.18 eV to phonons, so the emission peaks at 0.55 eV. Of that relaxation, 0.02 eV is the correction for the cell's size, mostly for the ions' polarisation beyond it. The motion and its forces are only those within the cell. By the forces that set off that motion, the phonons' mean energy is 24 meV, and so the Huang–Rhys factor is 7.4. That makes the band 0.15 eV wide at half its height in the cold, and 0.23 eV at 300 K. The two states' parabolas cross 0.43 eV up, which is the classical barrier to capture without light. Any error in HSE06's gap passes into these energies. Stiff modes rule the phonons' mean energy, so the Huang–Rhys factor is a lower bound. In our tests in GaN, this method's emission peaks were 0.15 to 0.9 eV too low.", "With the Fermi level at the valence-band top, the formation energy is 7.11 eV at a charge of −3 and 9.21 eV at −4. By these runs those charges are never stable, and in a larger cell the defect may not keep them.", "The remaining notes are on the crystal's structure and ground state.", "At its size, the gap in r²SCAN is typically 20 to 40% too narrow, by our tests, and can be under half the real one."]}, "run_times": {"this_property": ["Our DFT code, r²SCAN single point (2 atoms, 6×6×6 k-mesh): 3 s on 4 vCPUs (AMD EPYC).", "Our DFT code, HSE06 single point with band energies (2 atoms, 7×7×7 k-mesh, bands at 1 k-point): 8 s on 16 vCPUs (AMD EPYC).", "Our DFT code, r²SCAN single point with band energies (2 atoms, 7×7×7 k-mesh, bands at 4 k-points): 4 s on 4 vCPUs (AMD EPYC).", "Our DFT code, r²SCAN DFPT Γ-point phonons, permittivity and Born charges with their ground state (2 atoms, 8×8×8 k-mesh, 8×8×8 k-mesh for the density and further k-points of its own for the field's response): 16 s on 4 vCPUs (Intel Xeon).", "pydefect, finite-size charge corrections, 32 runs: 1 to 4 s each on 4 vCPUs, summing to 67 s.", "Its runs, timed or not, include those on the perfect crystal, and any on an element, but not those behind its hull of competing phases."]}}